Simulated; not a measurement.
{"formula": "EuNiIn4", "space_group": "Cmcm", "property": "magnetic moments under pressure", "method": {"name": "r²SCAN, from cells of slightly less and more volume with the shape and atoms relaxed, at 0 K", "program": "dft", "known_error": "In our tests of r²SCAN on three strongly magnetic metals, the net moment's fall with pressure was within 12% of the measured one in two of them, but three times too small in YFe₂, and in 29 crystals whose d ln m/d ln V was 1 or more, another meta-GGA found no magnetic order in half, and typically differed by a factor of two in the rest."}, "notes": ["The remaining notes are on the crystal's structure and ground state.", "r²SCAN puts Eu's filled 4f levels too high, which narrows the gap of a compound of divalent Eu or closes it, and its volume can be 5% too small.", "r²SCAN can choose the wrong magnetic order in a metal."], "structure": {"cell": {"a": 4.48, "b": 16.996, "c": 7.152}, "sites": [["Eu", "4c", 0, 0.3802, 0.25], ["Ni", "4c", 0, 0.7238, 0.25], ["In", "4a", 0, 0, 0], ["In", "4c", 0, 0.5748, 0.25], ["In", "8f", 0, 0.1893, 0.0466]], "relaxed_in": "r²SCAN", "starting_structure": "a calculated one from the Materials Project"}, "values": {"log_moment_slope_with_log_volume": 0.03, "hydrostatic_bulk_modulus_GPa": 61.4}, "ground_state": {"method": "r²SCAN", "program": "dft", "energy_above_hull_meV_per_atom": 0, "magnetic_order": "antiferromagnetic"}, "notes_on_the_results": {"notes": ["With 2% less and more volume (steps of 0.02 in ln V), and the shape and atoms relaxed, in the same magnetic order, the pressure changes by +1.29 and −1.16 GPa, which is a bulk modulus of 61.4 GPa. Each 1% of volume changes a by 0.27%, b by 0.35% and c by 0.38%.", "The integral of the spin density's size, which is 1.21 μB per atom, changes by −0.05% when squeezed and by +0.05% when stretched, so d ln m/d ln V is 0.03."]}, "run_times": {"this_property": ["r²SCAN relaxation in a fixed cell, 11 runs (24 atoms, 192 k-points, spin-polarised): from 2.1 min to 4.4 min (both of those: 2 steps) on 16 vCPUs (AMD EPYC), summing to 36 min."]}}